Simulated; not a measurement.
{"formula": "LaCoB3O7", "space_group": "Cmme", "property": "refractive index and optical absorption", "method": {"name": "r²SCAN+U by independent particles, moved to HSE06's gap, without excitons, local fields, phonons or spin–orbit coupling", "program": "dft", "known_error": "We have no test on magnets, and in our tests on 54 other crystals with direct gaps over 1.2 eV, it missed the refractive index measured below the gap by 3% on average."}, "notes": ["In a magnet one shift for all transitions is crude, and those within an ion's own shell, which colour many such crystals, are missing. r²SCAN+U misplaces the f levels of La, so the transitions from or to them are unreliable.", "The onsets share the error of HSE06's gap. In our tests on 44 magnetic insulators of 3d metals, HSE06 missed the measured gap, mostly an edge of absorption, by 0.7 eV on average, and was usually too wide.", "The remaining notes are on the crystal's structure and ground state.", "In our tests on oxides, the gap in r²SCAN with a U missed measured ones by 0.5 eV on average, and was about as often too wide as too narrow.", "r²SCAN+U can choose the wrong magnetic order, or give one to a crystal that really has none."], "structure": {"cell": {"a": 8.038, "b": 11.854, "c": 4.652}, "sites": [["La", "4e", 0.25, 0.25, 0], ["Co", "4c", 0, 0, 0], ["B", "4b", 0.25, 0, 0.5], ["B", "8m", 0, 0.1352, 0.4601], ["O", "4g", 0, 0.25, 0.3262], ["O", "8m", 0, 0.14, 0.7624], ["O", "16o", 0.1476, 0.0764, 0.321]], "relaxed_in": "r²SCAN+U (U = 2.3 eV on Co)", "starting_structure": "a guess, made by putting other elements into another crystal's structure, and relaxing or resizing it with learned potentials"}, "values": {"refractive_index_at_long_wavelengths": 1.86, "electronic_permittivity": 3.45, "refractive_index_at_589_nm": 1.88, "refractive_index_at_589_nm_by_polarisation": {"along a": 1.88, "along b": 1.87, "along c": 1.89}, "birefringence_at_long_wavelengths": 0.019, "birefringence_at_589_nm": 0.02, "abbe_number": 56, "onset_of_direct_absorption_at_1_per_μm_eV": 4.97, "onset_above_band_gap_eV": 0.8, "onset_of_direct_absorption_at_10_per_μm_eV": 6.06, "direct_absorption_at_589_nm_per_μm": 0, "efficiency_of_an_ideal_solar_cell_0.5_μm_thick_by_direct_absorption_percent": 0.0}, "ground_state": {"method": "r²SCAN+U", "program": "dft", "energy_above_hull_meV_per_atom": 0, "magnetic_order": "antiferromagnetic"}, "notes_on_the_results": {"notes": ["Every transition is moved up by 1.07 eV, which makes the least direct gap 4.17 eV, as in HSE06. That is also its band gap.", "The transition across r²SCAN+U's least direct gap is forbidden or nearly so: its Kane energy 2|p|²/m is under 0.01 eV. No transition at that point up to 3.0 eV higher has a mean Kane energy of 1 eV.", "Direct absorption that is under 1 per μm, but can still matter in a thick piece, begins at the least direct gap of 4.17 eV.", "Some polarisation reaches 1 per μm at 4.93 eV, and at 5.10 eV all of them do, a spread of 0.17 eV. By axis, it is first reached at 5.10 eV along a, 4.93 eV along b and 4.98 eV along c.", "Up to 11 eV, the mean ε₂, smoothed, has peaks of 2.1 at 7.6 eV and 3.7 at 10.0 eV."]}, "run_times": {"this_property": ["HSE06 single point with band energies (48 atoms, 16 k-points, bands at 4 k-points, spin-polarised): 89 s on 16 vCPUs (AMD EPYC).", "r²SCAN+U single point with independent-particle optics, 2 runs (48 atoms, 96 k-points, spin-polarised): 75 s (1 k-point for the optics, 134 empty bands) and 50 min (179 empty bands) on 16 vCPUs (AMD EPYC).", "Together these used 14 vCPU-hours."]}}